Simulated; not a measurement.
{"formula": "Np2AsSe", "space_group": "P4/mmm", "property": "relaxed structure and formation energy", "method": {"name": "r²SCAN", "program": "dft", "known_error": "On compounds of Pa to Cm in our tests, with or without rVV10, it missed over 50 measured formation enthalpies by 0.07 to 0.08 eV per atom and 147 volumes by 2.2% on average."}, "notes": ["A learned potential took the relaxation's first steps, and DFT finished it. No distortion of lower symmetry was looked for, except any that an order of spins or orbitals brings, so the crystal may be unstable against one.", "The values with spin–orbit coupling rest on a further run, with no atom moved and the spins started along c. All the others leave it out. With Pa to Cm we haven't tested the coupling's effect on the formation energy against measurement, and it can differ much between functionals and between programs.", "The hull is built from a list of measured and predicted phases of these elements, in the same method. Most of those were relaxed by a learned potential and then loosely by DFT, which in a few left the potential's cell as it was.", "In our tests the cohesive energies of Th to Cm missed by up to 1 eV per atom.", "The states at the Fermi level are averaged over about 0.1 eV.", "A label such as Np1 counts that element's sites, in the structure's order.", "A partly filled 5f shell has several states in r²SCAN, and a calculation can end in one that is up to 0.1 eV per atom above the lowest, with another gap and another ranking of the magnetic orders. In our tests, r²SCAN's volumes for metals with moments on uranium, plutonium or americium ran from 6% too small to 15% too large.", "The moments on neptunium are the spins alone, without the orbital moment, which opposes the spin and is usually as large or larger. The real moments on neptunium, and their order, may be quite different, and in many such metals they vanish.", "Neptunium has no stable isotope, so this crystal is radioactive.", "DFT can miss strong correlation in the 5f bands of neptunium, so the real states at the Fermi level may be quite different.", "r²SCAN can give a metal moments that are too large, or that the real one lacks, and can choose the wrong order."], "caution": "Some of these results are doubtful; see the notes after them.", "values": {"formation_energy_eV_per_atom": -1.623, "energy_above_hull_meV_per_atom": 46, "cohesive_energy_eV_per_atom": 5.15, "band_gap_eV": 0.0, "states_at_fermi_level_per_eV_per_atom": 0.62, "unenhanced_sommerfeld_coefficient_mJ_per_K2_per_mol_of_atoms": 1.47, "density_g_per_cm3": 9.99, "volume_Å3_per_atom": 26.1, "magnetic_order": "ferromagnetic", "kind_of_order_is_decided_in_this_method": false, "net_moment_μB_per_formula_unit": 8.34, "formation_energy_with_spin_orbit_eV_per_atom": -1.493, "band_gap_with_spin_orbit_eV": 0.0, "states_at_fermi_level_with_spin_orbit_per_eV_per_atom": 0.85, "dimensions_of_bonding": 3, "is_polar": false, "nearest_neighbours_Å": {"Np–As": 2.96, "Np–Se": 2.96}, "neighbours": {"Np1": "2 As at 2.96 Å and 4 Se at 2.97 Å [NpAs₂Se₄ octahedron]", "Np2": "2 Se at 2.96 Å and 4 As at 2.97 Å [NpSe₂As₄ octahedron]", "As": "6 Np (2 at 2.96 and 4 at 2.97 Å)", "Se": "6 Np (2 at 2.96 and 4 at 2.97 Å)"}, "lowest_mixture_of_other_formulas": [{"formula": "Np6As5Se", "space_group": "C2/m", "share_of_atoms": 0.6, "formation_energy_eV_per_atom": -1.547, "structure_is_from": "Alexandria"}, {"formula": "NpSe", "space_group": "Fm-3m", "share_of_atoms": 0.4, "formation_energy_eV_per_atom": -1.807, "structure_is_from": "the Materials Project"}], "energy_above_that_mixture_meV_per_atom": 28}, "structure": {"cell": {"a": 4.196, "c": 5.928}, "sites": [["Np", "1a", 0, 0, 0], ["Np", "1d", 0.5, 0.5, 0.5], ["As", "1b", 0, 0, 0.5], ["Se", "1c", 0.5, 0.5, 0]], "relaxed_in": "r²SCAN", "before_relaxation": {"source": "a calculated one, made by putting other elements into a structure from the Materials Project or the Crystallography Open Database and relaxing it with the learned potential PET-OMat", "left_out_as_compressed": true, "compared_with": "the relaxed cell, which is over 3% larger"}}, "notes_on_the_results": {"notes": ["One compound that might be among its lowest competing phases, Np₅As₃Se₂ (structure by analogy, space group C2/c, with 20 atoms in its primitive cell), went uncalculated, so the energy above the hull may be too low.", "Through its 2 As and 4 Se, Np1 shares edges with 12 Np, and corners with 6 Np (Np–As/Se–Np 180°). Through its 4 As and 2 Se, Np2 shares edges with 12 Np, and corners with 6 Np (Np–Se/As–Np 180°).", "The formation energy is relative to α-Np, black As (not its usual form) and trigonal Se.", "The crystal lies 46 meV per atom above another structure of this formula, one built by analogy with a form of U₂AsSe, in space group I4_1/amd. That structure has a formation energy of −1.669 eV per atom and 26.3 Å³ per atom, and is listed with 8 atoms in its primitive cell. On its own mesh of k-points, that structure's gap is zero in r²SCAN (a full calculation may find another magnetic order, and a gap that differs by about 1 eV).", "The magnetic order is undecided, since an order that lay near or below parallel spins in rougher runs has no final run on this structure.", "A distortion to a lower symmetry strains the crystal by up to 0.4%, which is averaged out in the structure that is given.", "Spin–orbit coupling's change in the states at the Fermi level is so large that it may come from a sharp peak in the density of states, and is then unreliable."]}, "run_times": {"relaxation_and_ground_state": ["r²SCAN single point, 15 runs (spin-polarised): from 29 s (4 atoms, 294 k-points, light settings) to 3.8 min (8 atoms, 150 k-points, light settings) on 4 vCPUs (Intel Xeon), summing to 23 min.", "r²SCAN single point, 2 runs (spin-polarised): 2.1 min (4 atoms, 1,936 k-points) and 3.1 min (8 atoms, 420 k-points) on 16 vCPUs (Intel Xeon).", "r²SCAN relaxation (4 atoms, 392 k-points, spin-polarised, 6 steps): 2.2 min on 4 vCPUs (Intel Xeon).", "r²SCAN relaxation, 4 runs (spin-polarised): from 2.2 min (4 atoms, 1,936 k-points, 5 steps) to 7.8 min (8 atoms, 420 k-points, 4 steps) on 16 vCPUs (Intel Xeon), summing to 18 min.", "r²SCAN single point with band energies (4 atoms, 1,936 k-points, bands at 570 k-points, spin-polarised): 2.6 min on 16 vCPUs (Intel Xeon).", "r²SCAN single point with density of states (4 atoms, 1,372 k-points, spin-polarised): 2.5 min on 16 vCPUs (Intel Xeon).", "r²SCAN+SOC single point with density of states (4 atoms, 1,372 k-points): 11 min on 16 vCPUs (Intel Xeon).", "Together these used 12 vCPU-hours."]}}